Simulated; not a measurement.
{"formula": "Zr2FeIr", "space_group": "P4/mmm", "property": "magnetic ground state among collinear orders", "method": {"name": "r²SCAN", "program": "dft", "known_error": "On metals of V to Ni other than oxides and halides in our tests, it told rightly whether a magnet has a net moment or is an antiferromagnet in 82 of 96, made strong magnets' net moments 14% too large on average, and gave moments to 13 of 22 that have no magnetic order. Its competing phases and elements may have used any of our builds. Put on one zero, their energies agreed within 0.13 meV per atom in nine of ten, but about one magnetic run in fifty ended in another state."}, "notes": ["The moments are spins alone, and a site's is that within a sphere whose radius is about 0.4 of its atom's shortest bond.", "The values with spin–orbit coupling rest on a further run, with no atom moved and the spins started along c. All the others leave it out.", "r²SCAN puts the magnetic metals Cr, Fe and Co too low in energy beside many of their compounds, so one that has been made can seem unstable, most of all where that element is among its competing phases.", "Plain r²SCAN's moments in the antiferromagnetic metals that we tested were about right where the measured ones are large, but 1 to 2 μB too high where those are about 2 μB or less. Plain r²SCAN also gives moments, small or large, to many metals that have no magnetic order."], "caution": "Some of these results are doubtful; see the notes after them.", "values": {"magnetic_order": "antiferromagnetic", "kind_of_order_is_decided_in_this_method": true, "net_moment_μB_per_formula_unit": 0.0, "site_moments_μB": {"Fe": [1.9, -1.9]}, "with_spin_orbit": {"sizes_of_spin_moments_μB": {"Fe": 1.91}}, "without_it_on_the_same_k_points": {"sizes_of_spin_moments_μB": {"Fe": 1.9}}, "list_of_orders": [{"order": "the ground state's order (spins opposed in none of the Fe–Fe pairs at 3.28 Å and all at 4.59 Å)", "energy_meV_per_magnetic_atom": -6.2}, {"order": "parallel spins", "energy_meV_per_magnetic_atom": 0}, {"order": "spins opposed in half of the Fe–Fe pairs at 3.28 Å and none at 4.59 Å", "energy_meV_per_magnetic_atom": 41}, {"order": "spins opposed in all of the Fe–Fe pairs at 3.28 Å and none at 4.59 Å", "energy_meV_per_magnetic_atom": 54}]}, "structure": {"cell": {"a": 4.574, "c": 3.291}, "sites": [["Zr", "2e", 0, 0.5, 0.5], ["Fe", "1a", 0, 0, 0], ["Ir", "1c", 0.5, 0.5, 0]], "relaxed_in": "r²SCAN", "starting_structure": "a calculated one from the Alexandria database"}, "ground_state": {"method": "r²SCAN", "program": "dft", "energy_above_hull_meV_per_atom": 84}, "notes_on_the_results": {"notes": ["By their coarse meshes of k-points, the list's energies can be several meV off.", "Another structure of this formula, one built by analogy with a form of Hf₂FeIr, in space group Fm-3m, lies 25 meV per atom below the crystal.", "Spins are parallel out to 3.29 Å, and opposed in all of the Fe–Fe pairs at 4.57 Å and in all at 5.64 Å. The spins form alternating (110) layers, 3.2 Å apart.", "This is the lowest state found from 14 collinear starts. The list's distances and energies, per Fe, are from rougher runs with fewer k-points, on the structure relaxed from parallel spins. With the two compared states relaxed and with the full k-points, this state lies 11.0 meV per Fe below parallel spins. The list leaves out further states, from +66 up."]}}